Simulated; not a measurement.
{"formula": "C5H6BiCl4N", "space_group": "Cc", "property": "Pockels effect", "method": {"name": "r²SCAN perturbation theory for χ⁽²⁾, the Raman tensors and the Born charges, and r²SCAN+rVV10 finite displacements for the vibrations at Γ, in a clamped cell at 0 K and at low optical frequency", "program": "The DFT code, with our own scripts for combining those by Veithen, Gonze and Ghosez's formula", "known_error": "The error of these figures isn't known, since our tests against measurement counted no such run."}, "notes": ["The groups that contain hydrogen are held in one orientation here. In a real crystal such groups often turn or are disordered, which can average their share of the effect away.", "If spin–orbit coupling, which this response leaves out, makes the real gap narrower than r²SCAN's is without it, the electrons' response is probably larger.", "Where a cation has a lone pair, as Pb, Bi and Sn can, r²SCAN can greatly overstate the polar distortion, as it did in PbTiO₃ and Sn₂P₂S₆.", "The remaining notes are on the crystal's structure and ground state.", "Without spin–orbit coupling, the gap in r²SCAN+rVV10 of a compound of Pb, Bi or Po can be far wider than the real one, as it is in PbTe and Bi₂Te₃.", "With spin–orbit coupling a gap in r²SCAN+rVV10 is usually too narrow, so it needn't be nearer the real one than the gap without."], "structure": {"cell": {"a": 12.552, "b": 13.019, "c": 7.13, "beta": 118.15}, "sites": [["N", "4a", 0.0233, 0.1662, 0.0009], ["H", "4a", 0.0621, 0.2361, 0.0076], ["H", "4a", 0.0899, 0.0829, 0.5381], ["H", "4a", 0.1804, 0.0916, 0.0551], ["H", "4a", 0.2607, 0.4292, 0.4264], ["H", "4a", 0.3659, 0.2615, 0.4535], ["H", "4a", 0.3746, 0.4076, 0.9662], ["Bi", "4a", 0.4702, 0.0855, 0.9917], ["C", "4a", 0.037, 0.014, 0.5175], ["C", "4a", 0.0888, 0.0807, 0.028], ["C", "4a", 0.353, 0.4283, 0.454], ["C", "4a", 0.4086, 0.3353, 0.4674], ["C", "4a", 0.4174, 0.4814, 0.9776], ["Cl", "4a", 0.1033, 0.4098, 0.9301], ["Cl", "4a", 0.1093, 0.2832, 0.4515], ["Cl", "4a", 0.3275, 0.0729, 0.56], ["Cl", "4a", 0.3263, 0.2183, 0.009]], "relaxed_in": "r²SCAN+rVV10", "starting_structure": "a measured one from the Crystallography Open Database"}, "values": {"largest_r_pm_per_V": null, "largest_n3r_pm_per_V": null, "largest_n3r_over_the_permittivity_along_the_field_pm_per_V": null}, "ground_state": {"method": "r²SCAN+rVV10", "program": "dft", "energy_above_hull_meV_per_atom": 131, "magnetic_order": "none"}, "notes_on_the_results": {"notes": ["This run failed a check, so its figures are only in these notes, as calculated, and aren't given as values. The polar vibrations' springs are so weak, above all that of the one at 46 cm⁻¹, that an error of 0.06 eV/Å² in the force constants could change the result by more than a quarter. That vibration's kinetic energy is 47% C, 17% N, 16% Cl and 11% H.", "The electrons' response keeps r²SCAN's own gap, which is about 3.3 eV on its k-mesh, though a mesh can miss the band edges. The cell is clamped, as above its acoustic resonances, so the part that a piezoelectric strain adds is left out.", "r in pm/V, with its electrons' and its ions' parts in brackets, and x along a, y along b and z normal to both: r₃₃ = −2.90 (−0.53, −2.37), r₄₂ = +2.10 (+0.38, +1.72), r₂₃ = +1.90 (+0.34, +1.55), r₂₁ = −1.47 (−0.08, −1.39), r₆₂ = −1.19 (−0.07, −1.12), r₅₃ = −1.01 (−0.23, −0.78), and the other independent entries are smaller.", "The largest coefficient for any polarisation of the light and direction of the field is 3.40 pm/V, for light polarised at θ = 22° from z and φ = 0° from x, and a field at θ = 14° from z and φ = 0° from x. The clamped permittivity along that field is 7.13.", "Of that coefficient, taken as positive, the electrons give +0.65 pm/V and the ions +2.75. The ions' largest parts come from the vibrations at 97 cm⁻¹ (+1.55 pm/V, with its kinetic energy 53% on C, 28% on Cl and 14% on H) and 44 cm⁻¹ (+0.77 pm/V, with 38% on C, 29% on Cl and 22% on Bi). With the force constants stiffer by an assumed error of 0.06 eV/Å², the largest r would be about 2.37 pm/V. With them as much softer, it could change far more.", "The electrons' refractive index n at low frequency is 1.730 for light polarised at θ = 11° from z and φ = 0° from x; 1.811 at θ = 79° from z and φ = 180° from x; 1.838 along b (x lies along a, and z is normal to a and b). A field E changes the refractive index n by −n³rE/2.", "The product n³r reaches 17.7 pm/V, for about the same light and field as r.", "The ratio of n³r to the clamped permittivity along the field reaches 2.70 pm/V, for light polarised at θ = 23° from z and φ = 0° from x, and a field at θ = 33° from z and φ = 0° from x. There n is 1.734, the clamped permittivity is 6.21, and r is 3.22 pm/V, of which the electrons give +0.64 pm/V and the ions +2.58. The ions' largest parts come from the vibrations at 97 cm⁻¹ (+1.04 pm/V, with its kinetic energy 53% on C, 28% on Cl and 14% on H) and 44 cm⁻¹ (+0.73 pm/V, with 38% on C, 29% on Cl and 22% on Bi). With the force constants stiffer by an assumed error of 0.06 eV/Å², the r in the largest n³r over the permittivity would be about 2.21 pm/V. With them as much softer, it could change far more."]}, "run_times": {"this_property": ["r²SCAN DFPT Raman tensors and χ⁽²⁾ with their ground state (34 atoms, 12 k-points, 36-point k-mesh for the density and further k-points of its own for the field's response): 1.9 min on 16 vCPUs (Intel Xeon).", "r²SCAN+rVV10 finite-difference Γ-point phonons with their ground state (34 atoms, 18 k-points): 19 min on 16 vCPUs (AMD EPYC).", "r²SCAN DFPT permittivity and Born charges with their ground state (34 atoms, 18 k-points, further k-points of its own for the field's response): 26 s on 16 vCPUs (AMD EPYC).", "Together these used 5.6 vCPU-hours."]}}